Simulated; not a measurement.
{"formula": "Fe4Pd15Te", "space_group": "P4/mmm", "property": "relaxed structure and formation energy", "method": {"name": "r²SCAN", "program": "dft", "known_error": "On magnetic metals in our tests, it missed measured formation enthalpies by 0.08 eV per atom and volumes by 2% on average. Its competing phases and elements may have used any of our builds. Put on one zero, their energies agreed within 0.13 meV per atom in nine of ten, but about one magnetic run in fifty ended in another state."}, "notes": ["A learned potential took the relaxation's first steps, and DFT finished it. No distortion of lower symmetry was looked for, except any that an order of spins or orbitals brings, so the crystal may be unstable against one.", "The values with spin–orbit coupling rest on a further run, with no atom moved and the spins started along c. All the others leave it out.", "The hull is built from a list of measured and predicted phases of these elements, in the same method. Most of those were relaxed by a learned potential and then loosely by DFT, which in a few left the potential's cell as it was.", "In our tests the cohesive energies of 22 transition metals missed by 0.4 eV per atom on average, and a compound carries its elements' errors in proportion.", "The states at the Fermi level are averaged over about 0.1 eV.", "A label such as Fe1 counts that element's sites, in the structure's order.", "Our list of phases has no other structure of this formula, so none was compared.", "r²SCAN can give a metal moments that are too large, or that the real one lacks, and can choose the wrong order."], "caution": "Some of these results are doubtful; see the notes after them.", "values": {"formation_energy_eV_per_atom": -0.156, "energy_above_hull_meV_per_atom": 32, "cohesive_energy_eV_per_atom": 4.28, "band_gap_eV": 0.0, "states_at_fermi_level_per_eV_per_atom": 0.61, "unenhanced_sommerfeld_coefficient_mJ_per_K2_per_mol_of_atoms": 1.45, "density_g_per_cm3": 10.87, "volume_Å3_per_atom": 14.87, "magnetic_order": "ferromagnetic", "kind_of_order_is_decided_in_this_method": false, "net_moment_μB_per_formula_unit": 18.11, "formation_energy_with_spin_orbit_eV_per_atom": -0.152, "band_gap_with_spin_orbit_eV": 0.0, "states_at_fermi_level_with_spin_orbit_per_eV_per_atom": 0.61, "dimensions_of_bonding": 3, "is_polar": false, "nearest_neighbours_Å": {"Fe–Pd": 2.71, "Pd–Pd": 2.72, "Pd–Te": 2.76}, "neighbours": {"Fe1 and Fe2": "12 Pd at 2.71 to 2.76 Å [cuboctahedron]", "Pd1": "4 Te at 2.76 Å and 8 Pd at 2.92 Å", "Pd2, Pd3 and Pd4": "8 Pd at 2.72 to 2.76 Å and 4 Fe at 2.73 to 2.76 Å [cuboctahedron]", "Pd5": "2 Fe at 2.71 Å, 8 Pd (2 at 2.72, 4 at 2.76 and 2 at 2.92 Å) and 2 Te at 2.92 Å", "Pd6": "4 Fe (2 at 2.72 and 2 at 2.74 Å) and 8 Pd (2 at 2.72, 2 at 2.73 and 4 at 2.76 Å) [cuboctahedron]", "Te": "12 Pd (4 at 2.76 and 8 at 2.92 Å) [TePd₁₂ cuboctahedron]"}, "shortest_distances_of_other_pairs_Å": {"Fe–Fe": 3.81}, "lowest_mixture_of_other_formulas": [{"formula": "Fe2Pd7", "space_group": "Fmmm", "share_of_atoms": 0.825, "formation_energy_eV_per_atom": -0.157, "structure_is_by_analogy": true}, {"formula": "Pd3Te2", "space_group": "R32", "share_of_atoms": 0.125, "formation_energy_eV_per_atom": -0.398, "structure_is_from": "OQMD"}, {"formula": "FePd2", "space_group": "I4/mmm", "share_of_atoms": 0.05, "formation_energy_eV_per_atom": -0.161, "structure_is_from": "Alexandria"}], "energy_above_that_mixture_meV_per_atom": 32}, "structure": {"cell": {"a": 3.899, "c": 19.558}, "sites": [["Fe", "2g", 0, 0, 0.2074], ["Fe", "2g", 0, 0, 0.4023], ["Pd", "1c", 0.5, 0.5, 0], ["Pd", "2e", 0, 0.5, 0.5], ["Pd", "2h", 0.5, 0.5, 0.2081], ["Pd", "2h", 0.5, 0.5, 0.4027], ["Pd", "4i", 0, 0.5, 0.1112], ["Pd", "4i", 0, 0.5, 0.3056], ["Te", "1a", 0, 0, 0]], "relaxed_in": "r²SCAN", "before_relaxation": {"source": "a calculated one from the Alexandria database", "space_group": "P4/mmm", "cell": {"a": 3.941, "c": 19.582}, "sites": [["Fe", "2g", 0, 0, 0.2081], ["Fe", "2g", 0, 0, 0.4012], ["Pd", "1c", 0.5, 0.5, 0], ["Pd", "2e", 0, 0.5, 0.5], ["Pd", "2h", 0.5, 0.5, 0.2071], ["Pd", "2h", 0.5, 0.5, 0.4026], ["Pd", "4i", 0, 0.5, 0.1099], ["Pd", "4i", 0, 0.5, 0.3052], ["Te", "1a", 0, 0, 0]]}}, "notes_on_the_results": {"notes": ["Through its 4 Te, Pd1 shares edges with 12 Pd, and corners with 20 Pd (Pd–Te–Pd 118 to 180°). Through its 2 Te, Pd5 shares edges with 3 Pd, and corners with 16 Pd (Pd–Te–Pd 56 to 180°). That count leaves out Fe.", "The formation energy is relative to ferromagnetic bcc Fe, fcc Pd (ferromagnetic in r²SCAN, unlike the real metal; the moments lower that metal by about 10 meV per Pd atom) and trigonal Te.", "The magnetic order is undecided, since the lowest states are too close to rank with confidence."]}, "run_times": {"relaxation_and_ground_state": ["The learned potential PET-OMat, first guess at the structure, which DFT may not use (20 atoms): 11 s on 4 vCPUs (AMD EPYC).", "r²SCAN single point, 2 runs (20 atoms): 38 s (144 k-points, light settings) and 43 s (36 k-points, spin-polarised) on 4 vCPUs (Intel Xeon).", "r²SCAN single point, 35 runs (spin-polarised): from 17 s (20 atoms, 144 k-points, light settings) to 4.8 min (80 atoms, 64 k-points, light settings) on 16 vCPUs (Intel Xeon), summing to 36 min.", "r²SCAN relaxation (20 atoms, 128 k-points, spin-polarised, 4 steps): 30 s on 16 vCPUs (Intel Xeon).", "r²SCAN single point with band energies (20 atoms, 784 k-points, bands at 96 k-points, spin-polarised): 99 s on 16 vCPUs (Intel Xeon).", "r²SCAN single point with density of states (20 atoms, 98 k-points, 784-point k-mesh for the density of states, spin-polarised): 53 s on 16 vCPUs (Intel Xeon).", "r²SCAN+SOC single point with density of states (20 atoms, 98 k-points, 784-point k-mesh for the density of states): 2.4 min on 16 vCPUs (Intel Xeon).", "Together these used 11 vCPU-hours."]}}